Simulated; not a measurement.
{"formula": "TlAgCo2Cl6", "space_group": "C2/c", "property": "Bader charges", "method": {"name": "r²SCAN+U+rVV10 (U = 2.3 eV on Co), with Bader's analysis of the density", "program": "our DFT code", "known_error": "In our tests on over 100 crystals, our DFT code's and VASP's mean charges of an element differed by 0.01 e in the median, and by about 0.3 e at most, in perchlorates, where our DFT code's match a calculation with all the electrons."}, "notes": ["A Bader charge is not an oxidation state: in a salt it's usually smaller, and in an alloy it also counts how the atoms share the space.", "Our own script averages the atoms' charges, and gives any maximum of the density on a bond between two like atoms of a non-metal or metalloid to those atoms.", "The values leave out spin–orbit coupling.", "The remaining notes are on the crystal's structure and ground state.", "In our tests on five chlorides and bromides, the gap in r²SCAN with a U was up to 1.5 eV too narrow.", "r²SCAN+U+rVV10 can choose the wrong magnetic order, or give one to a crystal that really has none."], "structure": {"cell": {"a": 13.094, "b": 11.486, "c": 6.991, "beta": 106.37}, "sites": [["Tl", "4e", 0, 0.1989, 0.25], ["Ag", "4e", 0, 0.6115, 0.25], ["Co", "8f", 0.2132, 0.0912, 0.7561], ["Cl", "8f", 0.1086, 0.4186, 0.1402], ["Cl", "8f", 0.1349, 0.0367, -0.0001], ["Cl", "8f", 0.1591, 0.2737, 0.6645]], "relaxed_in": "r²SCAN+U+rVV10 (U = 2.3 eV on Co)", "starting_structure": "a calculated one from the Alexandria database"}, "values": {"mean_charges_e": {"Tl": 0.77, "Ag": 0.64, "Co": 1.23, "Cl": -0.64}, "mean_basin_volumes_Å3": {"Tl": 29.9, "Ag": 20.1, "Co": 12.8, "Cl": 29.4}}, "ground_state": {"method": "r²SCAN+U+rVV10", "program": "our DFT code", "energy_above_hull_meV_per_atom": 45, "magnetic_order": "antiferromagnetic"}, "run_times": {"this_property": ["Our DFT code, r²SCAN+U+rVV10 single point with Bader charges (20 atoms, 90 k-points, spin-polarised): 2.4 min on 16 vCPUs (Intel Xeon)."]}}